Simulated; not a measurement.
{"step": "SiCl4* → SiCl3* + Cl*", "covered_by": "CH2CHCH2*, 6 in the cell, or 5.2 a nm²", "face": "NiSi₂(111)", "about": "Part of a network of reactions for the thermal atomic layer deposition of NiSi2 on itself. The slab was cut from the crystal at rev-vdW-DF2's lattice (a = 5.437 Å), and is 10.9 Å thick, with its lowest 50% of atoms held and Si outermost. In rev-vdW-DF2 it had the lowest surface energy of 18 endings of 9 low-index faces that aren't polar, each in its smallest cell, at chemical potentials midway between those of the film's equilibria with its two neighbouring solids. In rev-vdW-DF2's tests of this slab with Cl, CO and an adatom, a finer k-mesh than the energies' moved an energy of adsorption by up to 0.02 eV (2.5%), a wider cell (where the site was the same) by 0.009 eV (1.1%), and more held layers by 0.01 eV (1.2%), where the percentages are of those energies' mean size.", "method": "Plane-wave PAW DFT in our DFT code. rev-vdW-DF2 made the structures and vibrations, from starts that learned potentials proposed, and r²SCAN+rVV10, optB88-vdW and RPBE are single points on those structures. optB88-vdW is close kin to rev-vdW-DF2, so their agreement shows little. RPBE has no dispersion, so it binds large fragments too weakly, to the slab and to each other. A star marks what is adsorbed. Energies are electronic, with no zero-point energy unless they say so. PET-MAD ran with D3 dispersion. The slab is Ni36Si72, with its lowest 54 atoms held, in a cell of 1.15 nm² by 32.5 Å, with a dipole correction. Its k-mesh is 2×2 shifted for structures and 3×3 shifted for energies, which are extrapolated from a Gaussian smearing of 0.2 eV. Each energy had a search for lower electronic states. rev-vdW-DF2's also tested for a magnet, and the other methods have spin only where it found one. In a bond or a structure the slab's atoms are marked (s) and the layer's (l), and z is from the slab's highest atom under the layer alone. Atoms count as bonded within 1.22 times the sum of their covalent radii plus 0.1 Å, and hollows of different stacking aren't told apart. Wavenumbers are with the slab held still, so by the reduced mass the stretch of a bond to one of its atoms is too low, by up to about half where that atom is much the lighter. The layer is held still too, so the stretch of a heavy atom's bond to one of its light atoms can be several times too low. The layer's copies are spectators, and whatever the equation names is added to them. Every structure has that same count, which stay whole on the slab but are arranged anew, and its energy is taken against the layer alone, as its own search arranged it, which needn't be the lowest way. What is added can squeeze the spectators into the rest of a small cell, which can cost more than on a wide face at this coverage. Only a metal atom that is added, bare or in a complex, may bond to spectators, and not if one of its ligands is their like. Any other bond to one counts as another species, and so as another step. Whether such a layer would form, or last at a process's temperature, isn't tested here. Each reactant and product is at its lowest found, in a cell of its own with the whole layer. But SiCl4* was sought by landing the free molecule, so a lower form may lie behind a barrier. A path may pass through such a form, and the values still count from the given one.", "the_layer_alone_in_rev-vdW-DF2": {"copies_by_their_bonds": {"C to 1 Si": 4, "C to 1 Si (×3)": 2}, "it_rebuilds_the_face": "It moves atoms of the slab by up to about 0.9 Å."}, "search": "The learned potential PET-MAD began 18 scans and 40 guesses with the bonds half made, tried tops in 112 further arrangements of the spectators, and refined the lowest. DFT tried 1 of its lowest paths, and a lower one may exist. Moves between sites, of the spectators too, are taken to be faster than the step.", "known_errors": ["Against 15 barriers of small molecules on Ru, Rh, Ir and NiAl, derived from measurements (three are those of functionals that match molecular beams, one of them RPBE), the mean absolute error was 0.41 eV (46% of the mean size) in rev-vdW-DF2, 0.50 (55%) in r²SCAN+rVV10, 0.35 (39%) in optB88-vdW and 0.16 (18%) in RPBE. On average rev-vdW-DF2 put the 7 from the gas 0.56 eV (77%) too low, the 5 splittings on the surface 0.29 eV (31%) too low and the 3 recombinations 0.28 eV (22%) too high. In rev-vdW-DF2, 29 differences between them of over 0.2 eV (0.87 on average) were 58% off, and 86% had the right sign. So rev-vdW-DF2 missed our pass mark (0.2 eV and 25%, with differences under 50% off and 85% right in sign). RPBE met it. Trends between faces are barely tested. No measured case had a halogen, a precursor or a large ligand, or was on Mo or a silicide.", "That check is of clean faces. Among spectators only two values were checked, water's binding among O on Ru and CO's barrier to burning among O on Rh (with 0.44 of a layer, against the measured 0.5), and the mean absolute error was 0.18 eV (20% of the mean size) in rev-vdW-DF2, 0.33 (37%) in r²SCAN+rVV10, 0.18 (21%) in optB88-vdW and 0.27 (30%) in RPBE. These are too few for a pass.", "A lower arrangement may exist. A fragment that is no step's reactant has seldom had such a start.", "Of 161 random states and tops on covered faces, a search twice as long from another seed found one lower by over 0.1 eV for 29 (18%), by 1.12 eV at most, and only a higher one for 25. It found one for 1 of the 2 that had none.", "In 14 random cases with no spin in the narrower cells, VASP's r²SCAN+rVV10 gave the saddles' heights over their two ends within 0.008 eV of this program's on average (1.0% of their mean size), and 0.04 eV at worst."], "outcome": "The top is a saddle that was converged on DFT's forces, with a negative curvature along its mode. DFT relaxations from its two sides gave the structures before and after it. Those could stop at 0.05 eV/Å, so either may be a shelf and no true minimum.", "top_above_the_reactants_eV": {"covered": {"rev-vdW-DF2": 2.19, "r²SCAN+rVV10": 2.53, "optB88-vdW": 2.13, "RPBE": 2.86, "range": "0.73 eV, 30% of their mean size (0.40 eV without RPBE)"}, "clean": {"rev-vdW-DF2": 0.61, "r²SCAN+rVV10": 0.79, "optB88-vdW": 0.62, "RPBE": 1.05}}, "top_above_the_free_molecule_eV": {"covered": {"rev-vdW-DF2": 1.73, "r²SCAN+rVV10": 1.94, "optB88-vdW": 1.58, "RPBE": 3.42, "range": "1.84 eV, 85% of their mean size (0.36 eV without RPBE)", "signs": "agree"}, "clean": {"rev-vdW-DF2": 0.21, "r²SCAN+rVV10": 0.37, "optB88-vdW": 0.1, "RPBE": 1.28}}, "rates": {"about": "By transition-state theory, at kT/h over the highest in free energy of the top and the two sides, with no tunnelling, diffusion or count of equivalent paths. Where two fragments meet, a constant is per site, and is to be multiplied by both coverages. The adsorbate's atoms vibrate harmonically on a rigid slab, with imaginary modes and those under 50 cm⁻¹ raised to that, which understates the entropy of what is loosely bound. They leave out the layer's own vibrations and the entropy of its arrangements. The products apart have no energy here, so no rise to them is counted.", "°C": [200, 300, 400], "forward": {"rev-vdW-DF2_zero_point_change_to_the_top_eV": -0.04, "rev-vdW-DF2_prefactor_over_the_top_at_300_°C_per_s": "7.3e+12", "log10_rate_constant_per_s": {"rev-vdW-DF2": [-10.1, -6.0, -3.2], "r²SCAN+rVV10": [-13.7, -9.0, -5.7], "optB88-vdW": [-9.4, -5.5, -2.7], "RPBE": [-17.2, -11.9, -8.2], "range": [7.8, 6.4, 5.5], "range_without_RPBE": [4.3, 3.5, 3.0]}}, "from_the_gas": {"about": "Of an ideal gas that is trapped at every collision, and then either leaves or takes this step, on 15 sites a nm². It assumes a free way to where the path begins, which may be a ready hole in the layer, so the real chance may be orders of magnitude lower.", "collisions_per_site_and_s_at_10_Pa": [6200.0, 5600.0, 5200.0], "log10_chance_per_collision_if_the_way_in_is_free": {"rev-vdW-DF2": [-21.5, -18.1, -15.7], "r²SCAN+rVV10": [-23.7, -19.9, -17.2], "optB88-vdW": [-19.9, -16.8, -14.6], "RPBE": [-39.4, -32.9, -28.3], "range": [19.5, 16.1, 13.7], "range_without_RPBE": [3.8, 3.1, 2.6]}}}, "in_rev-vdW-DF2": {"apart": {"SiCl4*": "it lies clear of the slab", "Cl*": "Cl to 1 Si"}, "along_the_path": {"before": {"eV_against_the_top_on_the_structures_mesh": -2.15, "parting_Si2–Cl3_Å": 2.04, "bonded": "it lies clear of the slab"}, "top": {"eV_against_the_top_on_the_structures_mesh": 0.0, "parting_Si2–Cl3_Å": 2.71, "bonded": "Cl to 1 Si"}, "after": {"eV_against_the_top_on_the_structures_mesh": -0.03, "parting_Si2–Cl3_Å": 3.24, "bonded": "Cl to 1 Si"}}, "at_the_top": {"bonds_to_the_slab_Å": {"Cl3–Si(s)": [2.3]}, "own_bonds_Å": {"Cl1–Si2": 2.09, "Si2–Cl3": 2.71, "Si2–Cl4": 2.09, "Si2–Cl5": 2.08}, "bader_charge_e": -0.7, "bader_charges_e": {"Cl1": -0.71, "Si2": 2.1, "Cl3": -0.66, "Cl4": -0.72, "Cl5": -0.71}, "work_function_eV": {"the_layer_alone": 3.99, "with_it": 4.92}, "moment_of_the_cell_μB": 0.84, "wavenumbers_cm-1": "79i 1 24 31 43 57 80 127 146 154 213 238 397 503 517", "to_the_nearest_spectators_Å": ["Cl3–H(l) 2.38", "Cl3–H(l) 2.39", "Cl3–H(l) 2.64"], "structure_Å": "Cl1 0.00 0.00 4.93; Si2 -1.97 -0.34 4.32; Cl3 -3.33 -0.77 2.02; Cl4 -3.08 1.34 4.89; Cl5 -2.68 -1.97 5.40; Si(s) -3.44 -1.91 0.02; H(l) -2.83 1.53 1.64; H(l) -4.81 1.08 1.72; H(l) -5.94 -1.15 2.09"}}, "notes": ["The two faces' tops are bound in unlike ways, so their difference includes a change of path.", "In RPBE the reactant lies above the free molecule at this structure, so barriers and rates from that state mean little there."], "doubts": ["Some of these results are doubtful; see the notes after them."], "notes_on_the_results": {"doubts": ["SiCl4*, with the layer, moves an atom of the slab by about 1.16 Å, so it doesn't simply lie on the face as that was cut.", "Cl*, with the layer, moves an atom of the slab by about 1.21 Å, so it doesn't simply lie on the face as that was cut.", "The top, with the layer, moves an atom of the slab by about 1.19 Å, so it doesn't simply lie on the face as that was cut.", "Past the top one product has yet to bond to the surface. DFT didn't follow the rest of the way, so the barrier may be too low."]}, "run_times": ["a search for a fragment's layers with the learned potential PET-MAD (196 atoms): 9,263 s on 16 vCPUs (AMD EPYC).", "anneals by molecular dynamics, and relaxations with a learned potential, and not DFT (156 atoms): 119 s on one shared H100.", "relaxations with a learned potential, and not DFT (156 atoms): 1 s on one shared H100.", "rev-vdW-DF2 relaxation of a slab in our DFT code, 5 runs (156 atoms): 159 to 570 s each on 16 vCPUs (AMD EPYC, Intel Xeon).", "rev-vdW-DF2 single point on a slab in our DFT code, with a search for lower electronic states, 4 runs (156 to 161 atoms): 42 to 2,151 s each on 16 vCPUs (AMD EPYC, Intel Xeon).", "a search for a fragment's poses with the learned potential PET-MAD (113 atoms): 900 s on 16 vCPUs (AMD EPYC).", "a search for a step's saddles with the learned potential PET-MAD, 2 runs (113 to 161 atoms): 2,037 to 4,165 s each on 16 vCPUs (AMD EPYC).", "a search for a fragment's poses among spectators with the learned potential PET-MAD (161 atoms): 1,676 s on 16 vCPUs (AMD EPYC).", "rev-vdW-DF2 search for a saddle and its ends in our DFT code, with the learned potential PET-MAD choosing the steps, 2 runs (161 atoms): 2,374 to 23,624 s each on 16 vCPUs (Intel Xeon).", "r²SCAN+rVV10 single point on a slab in our DFT code, with a search for lower electronic states (156 atoms): 789 s on 16 vCPUs (Intel Xeon).", "optB88-vdW single point on a slab in our DFT code, with a search for lower electronic states (156 atoms): 112 s on 16 vCPUs (Intel Xeon).", "RPBE single point on a slab in our DFT code, with a search for lower electronic states (156 atoms): 71 s on 16 vCPUs (AMD EPYC).", "r²SCAN+rVV10 single point on a slab in our DFT code, with a search for lower electronic states, 2 runs (161 atoms): 383 to 423 s each on 32 vCPUs (AMD EPYC, Intel Xeon).", "optB88-vdW single point on a slab in our DFT code, with a search for lower electronic states, 2 runs (161 atoms): 375 to 453 s each on 32 vCPUs (Intel Xeon).", "RPBE single point on a slab in our DFT code, with a search for lower electronic states, 2 runs (161 atoms): 246 to 257 s each on 32 vCPUs (AMD EPYC, Intel Xeon).", "rev-vdW-DF2 force constants of an adsorbate by finite differences in our DFT code, 2 runs (161 atoms): 1,762 to 1,966 s each on 16 vCPUs (Intel Xeon).", "rev-vdW-DF2 single point on a slab in our DFT code, with a search for lower electronic states (161 atoms): 510 s on 32 vCPUs (Intel Xeon)."]}